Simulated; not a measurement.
{"fragment": "SiH3", "formula": "SiH3", "covered_by": "acac*, 3 in the cell, or 1.9 a nm²", "abbreviations": {"acac": "acetylacetonate, C5H7O2"}, "face": "Rh(111)", "about": "Part of a network of reactions for the thermal atomic layer deposition of Rh on itself. The slab was cut from the crystal at rev-vdW-DF2's lattice (a = 3.811 Å), and is 6.6 Å thick, with its lowest 50% of atoms held. In rev-vdW-DF2's tests of this slab with Cl, CO and an adatom, a finer k-mesh than the energies' moved an energy of adsorption by up to 0.01 eV (0.6%), a wider cell (where the site was the same) by 0.04 eV (2.1%), and more held layers by 0.06 eV (3.0%), where the percentages are of those energies' mean size. The clean slab has no moment in rev-vdW-DF2, but r²SCAN+rVV10 has a magnetic state that is 3 meV an atom lower, which isn't used.", "method": "Plane-wave PAW DFT in our DFT code. rev-vdW-DF2 made the structures and vibrations, from starts that learned potentials proposed, and r²SCAN+rVV10, optB88-vdW and RPBE are single points on those structures. optB88-vdW is close kin to rev-vdW-DF2, so their agreement shows little. RPBE has no dispersion, so it binds large fragments too weakly, to the slab and to each other. A star marks what is adsorbed. Energies are electronic, with no zero-point energy unless they say so. PET-MAD ran with D3 dispersion. The slab is Rh100, with its lowest 50 atoms held, in a cell of 1.57 nm² by 25 Å, with a dipole correction. Its k-mesh is 2×2 shifted for structures and 3×3 for energies, which are extrapolated from a Gaussian smearing of 0.2 eV. Each energy had a search for lower electronic states. rev-vdW-DF2's also tested for a magnet, and the other methods have spin only where it found one. In a bond or a structure the slab's atoms are marked (s) and the layer's (l), and z is from the slab's highest atom under the layer alone. Atoms count as bonded within 1.22 times the sum of their covalent radii plus 0.1 Å, and hollows of different stacking aren't told apart. Wavenumbers are with the slab held still, so by the reduced mass the stretch of a bond to one of its atoms is too low, by up to about half where that atom is much the lighter. The layer is held still too, so the stretch of a heavy atom's bond to one of its light atoms can be several times too low. The layer's copies are spectators, and whatever the equation names is added to them. Every structure has that same count, which stay whole on the slab but are arranged anew, and its energy is taken against the layer alone, as its own search arranged it, which needn't be the lowest way. What is added can squeeze the spectators into the rest of a small cell, which can cost more than on a wide face at this coverage. Only a metal atom that is added, bare or in a complex, may bond to spectators, and not if one of its ligands is their like. Any other bond to one counts as another species, and so as another step. Whether such a layer would form, or last at a process's temperature, isn't tested here.", "the_layer_alone_in_rev-vdW-DF2": {"copies_by_their_bonds": {"C to 1 Rh (×3); O to 1 Rh; O to 2 Rh": 3}}, "known_errors": ["Against 9 binding energies of H, O and small molecules on Ru, Rh and Ir, derived from measurements, the mean absolute error was 0.33 eV (29% of the mean size) in rev-vdW-DF2, 0.49 (43%) in r²SCAN+rVV10, 0.33 (29%) in optB88-vdW and 0.29 (25%) in RPBE. In rev-vdW-DF2, all of them were too strong. RPBE's error is mostly that of NH₃ and two alkanes, which it binds too weakly or not at all. In rev-vdW-DF2, 7 differences between them of over 0.2 eV (0.61 on average) were 25% off, and 100% had the right sign. So rev-vdW-DF2 missed our pass mark (0.2 eV and 25%, with differences under 50% off and 85% right in sign). Trends between faces are barely tested. No measured case had a halogen, a precursor or a large ligand, or was on Mo or a compound.", "That check is of clean faces. Among spectators only two values were checked, water's binding among O on Ru and CO's barrier to burning among O on Rh (with 0.44 of a layer, against the measured 0.5), and the mean absolute error was 0.18 eV (20% of the mean size) in rev-vdW-DF2, 0.33 (37%) in r²SCAN+rVV10, 0.18 (21%) in optB88-vdW and 0.27 (30%) in RPBE. These are too few for a pass.", "A lower arrangement may exist. A fragment that is no step's reactant has seldom had such a start.", "Of 161 random states and tops on covered faces, a search twice as long from another seed found one lower by over 0.1 eV for 29 (18%), by 1.12 eV at most, and only a higher one for 25. It found one for 1 of the 2 that had none.", "In 14 random cases with no spin in the narrower cells, VASP's r²SCAN+rVV10 gave the saddles' heights over their two ends within 0.008 eV of this program's on average (1.0% of their mean size), and 0.04 eV at worst."], "search": "The learned potential PET-MAD relaxed 73 starts, and then 32 changes to the lowest. Some were set aside, as it broke up (20 starts); it bonded to a spectator (9 starts); a spectator broke up (5 starts). Another learned potential relaxed the lowest again. DFT relaxed 4 of the proposed structures.", "reaction": "SiH4(g) → SiH3* + 0.5 H2(g)", "its_energy_eV": {"covered": {"rev-vdW-DF2": -1.96, "r²SCAN+rVV10": -2.31, "optB88-vdW": -1.69, "RPBE": -1.08, "range": "1.23 eV, 70% of their mean size (0.62 eV without RPBE)", "signs": "agree"}}, "in_rev-vdW-DF2": {"bonded": "Si to 3 Rh; H to 1 Rh (×2)", "bonds_to_the_slab_Å": {"Si1–Rh(s)": [2.27, 2.31, 2.35], "H2–Rh(s)": [1.63], "H3–Rh(s)": [1.64]}, "own_bonds_Å": {"Si1–H2": 1.9, "Si1–H3": 1.81, "Si1–H4": 1.5}, "bader_charge_e": 0.73, "bader_charges_e": {"Si1": 1.78, "H2": -0.17, "H3": -0.26, "H4": -0.61}, "work_function_eV": {"the_layer_alone": 4.37, "with_it": 4.4}, "wavenumbers_cm-1": "199 219 309 367 380 478 526 669 839 1760 1814 2120", "to_the_nearest_spectators_Å": ["H3–H(l) 2.17", "H2–O(l) 2.62", "Si1–O(l) 3.64"], "structure_Å": "Si1 0.00 0.00 1.54; H2 -1.68 -0.90 1.51; H3 -0.38 1.77 1.54; H4 0.07 -0.07 3.04; Rh(s) -1.47 -0.72 -0.10; Rh(s) 1.34 -0.69 -0.15; Rh(s) -0.09 1.70 -0.07; H(l) 1.00 2.57 3.01; O(l) -3.85 0.56 1.57; O(l) 0.26 -3.62 1.87"}, "notes": ["On the clean face it relaxed to 3 H* + Si*.", "Some of the clean face's values are from a cell of another width."], "doubts": ["Some of these results are doubtful; see the notes after them."], "notes_on_the_results": {"doubts": ["In rev-vdW-DF2 2 of 4 starts of SiH3* didn't stay as they were. The lowest of those became SiH2* + H*, 0.27 eV below the given state, which may be short-lived."]}, "run_times": ["a search for a fragment's layers with the learned potential PET-MAD (226 atoms): 5,466 s on 16 vCPUs (AMD EPYC).", "anneals by molecular dynamics, and relaxations with a learned potential, and not DFT (142 atoms): 129 s on one shared H100.", "relaxations with a learned potential, and not DFT, 2 runs (142 to 146 atoms): 2 s each on one shared H100.", "rev-vdW-DF2 relaxation of a slab in our DFT code, 8 runs (142 to 146 atoms): 173 to 718 s each on 16 vCPUs (AMD EPYC, Intel Xeon).", "a run of our DFT code that needed more memory (142 atoms): 953 s on 16 vCPUs (AMD EPYC).", "rev-vdW-DF2 single point on a slab in our DFT code, with a search for lower electronic states (142 atoms): 484 s on 32 vCPUs (AMD EPYC).", "a search for a fragment's poses with the learned potential PET-MAD (104 atoms): 330 s on 16 vCPUs (Intel Xeon).", "a search for a fragment's poses among spectators with the learned potential PET-MAD (146 atoms): 675 s on 16 vCPUs (AMD EPYC).", "rev-vdW-DF2 single point on a slab in our DFT code, with a search for lower electronic states, 3 runs (142 to 146 atoms): 87 to 1,433 s each on 16 vCPUs (AMD EPYC, Intel Xeon).", "r²SCAN+rVV10 single point on a slab in our DFT code, with a search for lower electronic states, 2 runs (142 to 146 atoms): 390 to 516 s each on 16 vCPUs (AMD EPYC).", "optB88-vdW single point on a slab in our DFT code, with a search for lower electronic states, 2 runs (142 to 146 atoms): 153 to 425 s each on 16 vCPUs (AMD EPYC, Intel Xeon).", "RPBE single point on a slab in our DFT code, with a search for lower electronic states, 2 runs (142 to 146 atoms): 143 to 294 s each on 16 vCPUs (AMD EPYC, Intel Xeon).", "rev-vdW-DF2 force constants of an adsorbate by finite differences in our DFT code (146 atoms): 812 s on 16 vCPUs (AMD EPYC)."]}